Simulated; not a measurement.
{"formula": "Ba2CuTeS5", "space_group": "Cmc2_1", "property": "band gap", "method": {"name": "HSE06, without phonons or spin–orbit coupling, but for the values that name the coupling", "program": "dft", "known_error": "We have no test on such magnets, and in our tests on 44 magnetic insulators of 3d metals HSE06 missed the measured gap by 0.7 eV on average."}, "notes": ["Whether the gap is direct is judged in the zone of the magnetic cell, which is twice as large as the crystal's primitive cell and folds its bands.", "That is with the moments along c, and is only an estimate, since a magnet's band edges may be other states in the two methods.", "The remaining notes are on the crystal's structure and ground state.", "A non-collinear magnetic order, of which none was calculated, may be lower.", "r²SCAN+rVV10 can choose the wrong magnetic order, or give one to a crystal that really has none."], "caution": "The crystal's structure or ground state is in some doubt; see the notes after the results.", "values": {"band_gap_eV": 1.1, "gap_type": "indirect", "least_direct_gap_eV": 1.16, "band_gap_with_spin_orbit_eV": 1.08, "sizes_of_the_largest_moments_within_atomic_spheres_μB": {"Cu": 0.4, "S": 0.12}}, "structure": {"cell": {"a": 4.102, "b": 18.281, "c": 12.091}, "sites": [["Ba", "4a", 0, 0.1149, 0], ["Ba", "4a", 0, 0.1191, 0.3944], ["Cu", "4a", 0, 0.4713, 0.2337], ["Te", "4a", 0, 0.2114, 0.6941], ["S", "4a", 0, 0.0347, 0.6704], ["S", "4a", 0, 0.2886, 0.0476], ["S", "4a", 0, 0.2918, 0.3413], ["S", "4a", 0, 0.3441, 0.6967], ["S", "4a", 0, 0.4966, 0.4132]], "relaxed_in": "r²SCAN+rVV10", "starting_structure": "a calculated one from the Alexandria database"}, "ground_state": {"method": "r²SCAN+rVV10", "program": "dft", "energy_above_hull_meV_per_atom": 75, "band_gap_eV": 0.24, "band_gap_with_spin_orbit_eV": 0.23, "magnetic_order": "antiferromagnetic"}, "notes_on_the_results": {"notes": ["The gap with spin–orbit coupling is HSE06's, less the 0.02 eV that the coupling takes from the gap in r²SCAN+rVV10 on this structure.", "The coupling changes the ground state's gap by at most a third, and on average narrows its direct gaps by under a third of the least one, so the bands are taken not to be inverted by it.", "The remaining notes are on the crystal's structure and ground state.", "The ground state's band edges weren't searched for again with spin–orbit coupling, so its gap with that may be too wide."]}, "run_times": {"this_property": ["HSE06 single point with band energies, 2 runs (36 atoms, 8 k-points, spin-polarised): 2.1 min (bands at 5 k-points) and 2.1 min (bands at 6 k-points) on 32 vCPUs (AMD EPYC)."]}}